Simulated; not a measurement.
{"formula": "LaYGeCl2", "space_group": "P3m1", "property": "spin–orbit splittings at the band edges", "method": {"name": "r²SCAN with spin–orbit coupling", "program": "dft", "known_error": "In our tests on 11 semiconductors with no atom heavier than tellurium, r²SCAN's split-off energies were typically 5% under the measured ones (in Carrier and Wei, arXiv:cond-mat/0403409), while its gaps are usually too narrow, and its spin splittings have had only one test against measurement (Sakano et al., arXiv:1205.3005)."}, "notes": ["The bands, and so the gap, were made self-consistent with spin–orbit coupling, with no atom moved."], "caution": "The crystal's structure or ground state is in some doubt; see the notes after the results.", "structure": {"cell": {"a": 4.235, "c": 9.03}, "sites": [["La", "1a", 0, 0, 0], ["Y", "1b", "1/3", "2/3", 0.3674], ["Ge", "1c", "2/3", "1/3", 0.1917], ["Cl", "1a", 0, 0, 0.5276], ["Cl", "1b", "1/3", "2/3", 0.8193]], "relaxed_in": "r²SCAN+rVV10", "starting_structure": "a calculated one from the Open Quantum Materials Database"}, "values": {"r²SCAN_gap_without_the_coupling_eV": 0.46, "r²SCAN_gap_with_the_coupling_eV": 0.42, "valence_top_at": "Γ", "conduction_bottom_at": "M", "valence_spin_splitting_meV": 0, "valence_spin_splitting_coefficient_α_eV_Å": "under 0.05", "conduction_spin_splitting_meV": 0, "conduction_spin_splitting_coefficient_α_eV_Å": 0.18}, "ground_state": {"method": "r²SCAN+rVV10", "program": "dft", "energy_above_hull_meV_per_atom": 49, "magnetic_order": "none"}, "notes_on_the_results": {"notes": ["Without the coupling, neither edge is a threefold level that lies clear of the other bands, so no split-off energy is given.", "Spins at the valence edge: the band's two branches lie within 1 meV of each other. Near Γ they have no splitting that is linear in k, or one with a coefficient under 0.05 eV Å.", "Spins at the conduction edge: the band's two branches lie within 1 meV of each other. Near M they part by 2αk, with a linear coefficient α of 0.18 eV Å along [0 1 0] and next to nothing across it. The spins keep mostly to one axis, roughly along [3 1 1]. Their component along it makes up 100% of their squared length, with each direction of k weighted by its splitting squared. The points that are equivalent to it, or nearly, have other axes, and over them all the share is 38%. Rashba's pattern makes up 55% of the spins' squared length, with the same weights.", "The remaining notes are on the crystal's structure and ground state.", "In r²SCAN+rVV10, a gap as narrow as this crystal's is often half the real one, or less."]}, "run_times": {"this_property": ["r²SCAN single point, 2 runs (5 atoms): 10 s (81 k-points) and 16 s (300 k-points) on 4 vCPUs (Intel Xeon).", "r²SCAN single point with band energies, 2 runs (5 atoms, 243 k-points): 16 s (bands at 26 k-points) and 33 s (bands at 111 k-points) on 4 vCPUs (Intel Xeon).", "r²SCAN+SOC single point with band energies (5 atoms, 144 k-points, with a search for the band edges over many further k-points): 10 s on 16 vCPUs (Intel Xeon).", "Together these used 7.7 vCPU-minutes."]}}